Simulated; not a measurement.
{"formula": "Am2O2(CO3)", "space_group": "Cmcm", "property": "refractive index and optical absorption", "method": {"name": "r²SCAN by independent particles, moved to HSE06's gap, without excitons, local fields, phonons or spin–orbit coupling", "program": "dft", "known_error": "We have no test on magnets, and in our tests on 54 other crystals with direct gaps over 1.2 eV, it missed the refractive index measured below the gap by 3% on average."}, "notes": ["Spin–orbit coupling, which is left out, splits a partly filled f shell, and may change the gap and this spectrum markedly.", "The onsets share the error of HSE06's gap. We have no test on such magnets, and in our tests on four magnetic dioxides of actinides HSE06 missed the measured gap by 0.3 eV on average.", "The remaining notes are on the crystal's structure and ground state.", "Nearly all the compounds of Am from which the hull is built are copies of like elements' compounds, so a missing competing phase is likelier than usual.", "A partly filled 5f shell has several states in r²SCAN, and a calculation can end in one that is up to 0.1 eV per atom above the lowest, with another gap and another ranking of the magnetic orders. In our tests against measurement, r²SCAN bound trivalent americium too weakly, by about 0.8 eV for each Am atom, and tetravalent by 0.4. So it can make americium divalent where it really isn't.", "The ground state's moments on americium are the spins alone, without the orbital moments that spin–orbit coupling brings. In trivalent americium, the usual kind, the orbital moment cancels the spin, so americium may really have no moment.", "r²SCAN puts the filled 5f levels of americium too high and the empty ones too low, so the real gap may be much wider than r²SCAN's, as it was by 1.5 to 2 eV in our tests of three dioxides.", "The ground state's two gaps alone don't show whether spin–orbit coupling has inverted the bands.", "With spin–orbit coupling a gap in r²SCAN is usually too narrow, unless the bands are inverted, so it needn't be nearer the real one than the gap without.", "r²SCAN can choose the wrong magnetic order, or give one to a crystal that really has none."], "caution": "The crystal's structure or ground state is in some doubt; see the notes after the results.", "values": {"refractive_index_at_long_wavelengths": 2.01, "electronic_permittivity": 4.05, "refractive_index_at_589_nm": 2.09, "refractive_index_at_589_nm_by_polarisation": {"along a": 2.01, "along b": 2.08, "along c": 2.19}, "birefringence_at_long_wavelengths": 0.149, "birefringence_at_589_nm": 0.181, "abbe_number": 11, "onset_of_direct_absorption_at_1_per_μm_eV": 2.93, "onset_above_band_gap_eV": 0.0, "onset_of_direct_absorption_at_10_per_μm_eV": 3.19, "direct_absorption_at_589_nm_per_μm": 0, "efficiency_of_an_ideal_solar_cell_0.5_μm_thick_by_direct_absorption_percent": 5.4}, "structure": {"cell": {"a": 3.939, "b": 6.999, "c": 15.503}, "sites": [["Am", "8f", 0, 0.1679, 0.0939], ["C", "4c", 0, 0.4218, 0.25], ["O", "4c", 0, 0.2389, 0.25], ["O", "8f", 0, 0.1645, 0.5554], ["O", "8f", 0, 0.4923, 0.6766]], "relaxed_in": "r²SCAN", "starting_structure": "a guess, made by putting other elements into another crystal's structure, with its cell estimated from like compounds, by learned potentials and a fit to DFT's volumes"}, "ground_state": {"method": "r²SCAN", "program": "dft", "energy_above_hull_meV_per_atom": 0, "magnetic_order": "ferromagnetic", "kind_of_order_is_decided_in_this_method": false}, "notes_on_the_results": {"notes": ["Every transition is moved up by 2.51 eV, which makes the least direct gap 2.93 eV, as in HSE06. That is also its band gap.", "The transition across r²SCAN's least direct gap, at Γ, is weak: its Kane energy 2|p|²/m is 0.03 eV, as a mean over polarisations (0.00 along a, 0.00 along b and 0.08 along c). No transition at that point up to 3.0 eV higher has a mean Kane energy of 1 eV.", "Some polarisation reaches 1 per μm at 2.93 eV, and at 3.10 eV all of them do, a spread of 0.16 eV. By axis, it is first reached at 3.10 eV along a, 3.05 eV along b and 2.93 eV along c.", "Up to 10 eV, the mean ε₂, smoothed by 0.1 eV, has peaks of 2.6 at 3.4 eV, 2.6 at 6.4 eV, 2.0 at 7.4 eV and 3.6 at 9.6 eV.", "Sunlight (AM1.5G) offers 2.3 mA/cm² above the band gap of 2.93 eV, of which a film 500 nm thick on a mirror, with no reflection at its front, absorbs 2.3. With only the radiative loss of a perfect absorber with that gap, a film's efficiency would be 5.4%. That is as uncertain as the absorption near the edge.", "The shift exceeds the gap that it corrects, so the strength of the absorption near the edge is uncertain. Where that absorption is strong, the index is uncertain too, even at long wavelengths. In a magnet one shift for all transitions is crude, and those within an ion's own shell, which colour many such crystals, are missing. Local fields, which are strong in a molecule or a molecular ion, would lower the index most along its bonds, and can halve the birefringence, though they hardly changed a carbonate's. With Am, spin–orbit coupling could lower the edge by anything from almost nothing to about 1.2 eV, and no value from this spectrum is corrected for that. If p, d or f levels of Am form a band edge, spin–orbit coupling mixes them, which can brighten a weak or forbidden transition, though not one that parity forbids, and can shrink the spread between polarisations. r²SCAN misplaces the f levels of Am, so the transitions from or to them are unreliable.", "The remaining notes are on the crystal's structure and ground state.", "The magnetic order is undecided, since the lowest states are too close to rank with confidence.", "The gap depends on the order: in r²SCAN and on the same k-points, another state, with opposed spins and no net moment, has a gap that is 0.30 eV wider."]}, "run_times": {"this_property": ["HSE06 single point with band energies, 2 runs (16 atoms, 54 k-points, bands at 6 k-points, spin-polarised): 8.1 to 8.6 min each on 16 vCPUs (Intel Xeon).", "PBEsol+U single point, 2 runs (16 atoms, 15 k-points, spin-polarised): 20 to 21 s each on 4 vCPUs (Intel Xeon).", "PBEsol+U search for the lowest filling of the orbitals (16 atoms, 15 k-points, spin-polarised, light settings): 86 s on 4 vCPUs (Intel Xeon).", "r²SCAN single point with independent-particle optics, 2 runs (16 atoms, 192 k-points, spin-polarised): 73 s (1 k-point for the optics, 67 empty bands) and 10 min (95 empty bands, k·p interpolation between the k-points) on 16 vCPUs (Intel Xeon).", "Together these used 7.6 vCPU-hours."]}}